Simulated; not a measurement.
{"formula": "Ca3Ir4In7", "space_group": "C2/m", "property": "Bader charges", "method": {"name": "r²SCAN, with Bader's analysis of the density", "program": "our DFT code", "known_error": "In our tests on over 100 crystals, our DFT code's and VASP's mean charges of an element differed by 0.01 e in the median, and by about 0.3 e at most, in perchlorates, where our DFT code's match a calculation with all the electrons."}, "notes": ["Sites are numbered by element in the order of the structure's list, and are given only where an element's atoms differ by 0.05 e or more.", "A Bader charge is not an oxidation state: in a salt it's usually smaller, and in an alloy it also counts how the atoms share the space.", "Our own script averages the atoms' charges, and gives any maximum of the density on a bond between two like atoms of a non-metal or metalloid to those atoms.", "Electrons between the atoms, as in an electride, count as an atom's unless the density has a maximum there.", "The values leave out spin–orbit coupling."], "values": {"mean_charges_e": {"Ca": 1.41, "Ir": -1.52, "In": 0.26}, "charges_of_unlike_sites_e": {"Ca1": 1.46, "Ca2": 1.39, "In1": 0.02, "In2": 0.31, "In3": 0.32, "In4": 0.27}, "mean_basin_volumes_Å3": {"Ca": 14.1, "Ir": 28.6, "In": 21.7}}, "structure": {"cell": {"a": 16.545, "b": 4.446, "c": 9.987, "beta": 122.75}, "sites": [["Ca", "2a", 0, 0, 0], ["Ca", "4i", 0.3056, 0, 0.2928], ["Ir", "4i", 0.1133, 0, 0.8233], ["Ir", "4i", 0.3345, 0, 0.7206], ["In", "2c", 0, 0, 0.5], ["In", "4i", 0.1656, 0, 0.4287], ["In", "4i", 0.3131, 0, 0.9691], ["In", "4i", 0.497, 0, 0.7249]], "relaxed_in": "r²SCAN", "starting_structure": "a calculated one from the Alexandria database"}, "ground_state": {"method": "r²SCAN", "program": "our DFT code", "energy_above_hull_meV_per_atom": 77, "magnetic_order": "none"}, "run_times": {"this_property": ["Our DFT code, r²SCAN single point with Bader charges (14 atoms, 288 k-points): 32 s on 16 vCPUs (Intel Xeon)."]}}